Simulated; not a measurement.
{"formula": "BaAg6Zn2", "space_group": "P4/mmm", "property": "orbital make-up of the electronic states", "method": {"name": "r²SCAN, with Löwdin's projections of the states", "program": "our DFT code", "known_error": "In our tests on 61 crystals, our DFT code and VASP agreed within 0.05 eV on a centre and 1 point on a share nine times in ten, but another choice of orbitals often changes a share by 10 to 60% of itself, and typically moves a centre by 0.1 eV, or by 0.3 for an early metal's d and 0.7 for a metal's p."}, "notes": ["Our DFT code projects the states on free atoms' orbitals, made orthogonal by Löwdin's method, and our own script averages over energy, so counts and shares are approximate.", "A shell's centre is the mean energy of the middle 80% of its filled states, over all its element's atoms, and its marks are the means around their 10% and 90% points. Its count includes its share of the bonds, so a formally empty shell has one too.", "In our tests against measurement (in arXiv:1505.05245 and arXiv:2007.11150), r²SCAN put the d states of Zn and Cd 1.6 to 3.2 eV too high.", "Energies are from the Fermi level, and states are counted down to −12 eV, or −17 for Ba 5p and Zn 3d. A shell may have gaps between its marks, so its centre is a mean and needn't be a level. Weight in a distant band can pull a mark far out, and the centre too.", "Densities of states are of both spins, and are converged to about 5%, except beside narrow peaks and in dips. Those at the Fermi level are averaged over about 0.1 eV, so beside a steep edge they take in its tail.", "The empty d shell of Ba is projected on for the shares, and not for the counts.", "The d shell of Ba is wide enough to take in part of the neighbours' states, so its weight at the Fermi level can be too high.", "These states are calculated without spin–orbit coupling, which would split Ba 5p."], "caution": "Some of these results are doubtful; see the notes after them.", "values": {"filled_shells": {"Ba 5p": {"electrons_per_atom": 6.0, "centre_eV": -13.71, "lower_mark_eV": -13.8, "upper_mark_eV": -13.6}, "Ag 4d": {"electrons_per_atom": 9.9, "centre_eV": -4.83, "lower_mark_eV": -6.0, "upper_mark_eV": -3.7}, "Zn 3d": {"electrons_per_atom": 10.0, "centre_eV": -7.41, "lower_mark_eV": -7.6, "upper_mark_eV": -7.0}}, "states_at_the_fermi_level_per_eV_per_atom": 0.41, "mean_states_per_eV_per_atom_in_ranges_from_the_fermi_level": {"−1.5 to 0 eV": 0.33, "−0.3 to 0 eV": 0.4, "0 to 0.3 eV": 0.39, "0 to 1.5 eV": 0.39}, "shares_at_the_fermi_level_percent": {"Ba 5d": 25, "Ag 4d": 6, "the rest": 68}, "states_at_the_fermi_level_per_eV_per_atom_of_its_element": {"Ba 5d": 0.92, "Ag 4d": 0.039, "Zn 3d": 0.008}}, "structure": {"cell": {"a": 4.687, "c": 8.472}, "sites": [["Ba", "1a", 0, 0, 0], ["Ag", "1b", 0, 0, 0.5], ["Ag", "1d", 0.5, 0.5, 0.5], ["Ag", "4i", 0, 0.5, 0.312], ["Zn", "2h", 0.5, 0.5, 0.1575]], "relaxed_in": "r²SCAN", "starting_structure": "a calculated one from the Alexandria database"}, "ground_state": {"method": "r²SCAN", "program": "our DFT code", "energy_above_hull_meV_per_atom": 60, "magnetic_order": "none"}, "notes_on_the_results": {"notes": ["Within 1.5 eV of the Fermi level the density of states, per eV and atom and averaged over about 0.1 eV, is highest (0.42) at +0.70 eV. Within 1.5 eV of the Fermi level it is lowest (0.23) at the lower end of that range.", "The rest of the states lies in shells that aren't named, such as most elements' outer s, or in no orbital, as between the atoms. At the Fermi level it is so large that the named shells are a poor description. Most metals' empty p shells aren't projected on, so their neighbours' counts and shares take in part of that weight."]}, "run_times": {"this_property": ["Our DFT code, r²SCAN single point with density of states, 2 runs (9 atoms, 320 k-points, 1,568-point k-mesh for the density of states): 9 to 20 s each on 16 vCPUs (AMD EPYC).", "Of these, the runs added for the analysis of the shells (methods run: r²SCAN) used 2.4 vCPU-minutes.", "Of these, the runs added for the analysis of the Fermi level (methods run: r²SCAN) used 5.3 vCPU-minutes.", "A calculation may also rest on runs that weren't added for it."]}}